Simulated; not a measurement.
{"material": "amorphous SiO₂/largely crystalline HfO₂ with an oxide layer of Ce", "family": "dipole layers between amorphous silica and largely crystalline hafnia", "design": {"dopant": "Ce", "codopant": null, "share": 50}, "added_cations_1e14_per_cm2": {"Ce": 7.26}, "method": "Learned potentials made this structure. NEP89 quenched the two films, and PET-MAD relaxed them, and then, with every mass set to 25 u, melted the middle of the stack at 5000 K, held it at 3200 K for 4.5 ps, cooled it to 1400 K in 9 ps and then to 100 K, and relaxed it. r²SCAN at 500 eV (PAW, Γ point, dipole correction) then relaxed it for up to 12 steps, towards 0.12 eV/Å. Atoms tagged 0 stayed where the potentials put them, and those tagged 2 moved as one body. The undoped stacks' and crystalline oxides' values were calculated beforehand in the DFT code, with the same PAW files. A threshold shift is the vacuum step of a blank, which is the same stack with a layer of HfO₂, less this stack's.", "check_against_measurements": "This method missed its check: for six elements, differences between mean shifts were 0.32 V off, where 0.25 was allowed and predicting no change gives 0.44. That supports a large change's direction, and not its size. The other quantities are unchecked. No measured shift was compared for Ce.", "limits": "There is no silicon channel, gate metal or fixed charge, and the layer was put at the interface by hand. The potentials have no explicit long-range electrostatics. PET-MAD's energies favour large dipoles more than r²SCAN's do, so it probably exaggerates differences between layers. The slab's free faces can set its gap. The melt's height is fixed by an assumed volume for each oxide, which the added thickness mostly repeats.", "note": "This is one small glass. Its step scatters from glass to glass by 0.6 to 1.2 V, depending on the layer, so only the mean of many is a prediction. A state's shares are as the DFT code divides it among the atoms, and another division would give other shares.", "zero_of_the_shifts": "The blank only adds HfO₂ to HfO₂, which should shift nothing, yet its vacuum step lies 0.26 ± 0.05 V from that of the stack with no layer, for an unknown cause. So the zero of these shifts is unsure by about that much, and those from the blank were mostly more negative than the measured ones.", "threshold_shift_of_all_cells_V": {"mean": -0.481, "standard_error": 0.057, "cells": 124, "mean_from_the_stack_with_no_layer": -0.22}, "r2SCAN": {"vacuum_step_hafnia_less_silica_eV": 0.328, "slab_gap_eV": 0.366, "highest_filled_state_shares": {"Si": 0.01, "O": 0.67, "Hf": 0.0, "Ce": 0.32}, "lowest_empty_state_shares": {"Si": 0.0, "O": 0.03, "Hf": 0.0, "Ce": 0.96}, "threshold_shift_V": -1.489, "largest_force_left_eV_per_angstrom": 0.202, "dopants": {"Ce": {"effective_coordination_number": 4.42, "oxygen_bond_angstrom": 2.182, "share_of_its_oxygens_on_Si": 0.34, "share_of_its_oxygens_on_Hf": 0.52}}, "Si_O_Si_bridges": 41, "oxygens_on_one_Si": 14, "O_O_bonds": 0}, "structure_from_the_learned_potentials": {"cell_angstrom": [10.5, 10.5, 30.0], "elements": "Si Si O O Si O Si O Si Si O O O O O O Si O O Si O O Si O O O O O Si O O O O Si O O Si Si O O Si O Si Si O O Si Si O O O O O O Si O O O O O O O Si O O Si O Si Si O O Si O O O O O O Hf O Hf O O O Hf O O O O O O O Hf O O Hf O O O Hf O Hf Hf Hf Hf O Hf O Hf Hf O Hf O O O O O Hf O O Hf Hf O O Hf Hf O O O O O O O O O Hf Hf O O O Hf O Hf Hf Ce O Ce O O O Ce O Ce Ce O O Ce O O O O Ce Ce O O O O O", "tags": "010100001110000111011110010011111110011000011100010101100011100111101110222111122111211111221222111121221221211221212112212121111211122211211112111111111111111111111111", "positions_angstrom": [[4.026, 0.804, 6.131], [8.106, 4.22, 11.337], [7.85, 9.579, 5.285], [6.327, 7.54, 9.837], [6.425, 9.243, 6.043], [7.815, 1.216, 8.499], [9.622, 6.257, 5.96], [5.628, 2.714, 8.778], [3.08, 8.015, 12.237], [2.743, 2.472, 10.736], [1.562, 6.591, 8.691], [0.784, 2.546, 5.44], [5.471, 4.987, 5.492], [0.204, 5.222, 5.26], [9.85, 6.064, 7.579], [4.143, 7.347, 8.384], [7.034, 2.257, 9.47], [2.179, 9.361, 8.956], [6.724, 6.075, 7.552], [5.596, 6.638, 8.704], [0.237, 4.653, 9.931], [3.471, 3.736, 10.068], [0.385, 4.167, 11.499], [9.876, 7.841, 5.613], [8.093, 5.905, 5.451], [4.592, 7.685, 12.757], [2.8, 4.302, 5.38], [1.184, 4.244, 7.453], [3.146, 3.23, 14.522], [6.577, 1.59, 10.861], [3.883, 1.525, 11.339], [1.954, 1.633, 9.6], [1.763, 6.907, 17.543], [4.677, 3.986, 9.05], [5.403, 5.302, 9.671], [3.598, 0.368, 7.665], [8.024, 10.09, 8.409], [2.636, 7.767, 9.129], [2.121, 7.219, 13.312], [4.524, 2.376, 5.975], [1.084, 0.961, 5.744], [5.212, 10.276, 5.659], [9.383, 9.387, 5.855], [1.69, 5.713, 13.778], [8.21, 5.85, 11.388], [1.559, 3.049, 11.656], [1.238, 4.073, 5.841], [2.177, 0.593, 8.453], [4.113, 4.438, 7.632], [5.655, 8.387, 16.046], [6.049, 7.687, 5.644], [2.925, 7.467, 10.716], [2.629, 0.649, 5.263], [8.041, 9.523, 9.902], [6.692, 0.572, 17.323], [6.734, 9.429, 7.645], [9.28, 9.691, 7.46], [1.032, 0.646, 7.331], [7.879, 3.582, 9.831], [9.466, 3.509, 11.854], [7.126, 8.462, 12.078], [10.432, 10.447, 5.162], [4.257, 4.004, 6.075], [5.393, 9.874, 10.598], [0.605, 5.376, 12.557], [6.708, 8.916, 10.6], [2.764, 9.582, 12.31], [0.467, 5.274, 8.473], [5.311, 0.766, 11.46], [8.222, 7.711, 17.056], [8.198, 10.479, 17.751], [6.55, 6.152, 5.958], [5.352, 9.788, 24.026], [7.818, 8.369, 22.684], [2.803, 9.912, 24.139], [7.922, 1.543, 20.349], [7.215, 6.464, 20.682], [10.486, 1.123, 22.058], [10.312, 6.564, 16.687], [10.326, 9.94, 24.182], [9.654, 1.366, 23.829], [10.392, 9.335, 12.677], [0.116, 8.215, 22.179], [5.782, 7.643, 18.875], [9.421, 4.703, 23.696], [9.364, 2.557, 16.556], [8.391, 1.873, 13.881], [6.949, 5.392, 18.32], [5.151, 5.302, 21.944], [0.085, 4.719, 21.981], [2.914, 6.57, 24.067], [7.842, 4.517, 22.512], [2.112, 1.162, 19.626], [0.418, 3.028, 23.976], [8.287, 6.395, 24.157], [6.574, 9.974, 22.456], [0.137, 1.314, 18.724], [9.85, 6.482, 18.833], [3.854, 5.198, 18.938], [9.243, 9.46, 16.228], [5.382, 1.313, 22.22], [4.807, 9.08, 19.829], [4.057, 8.252, 23.578], [1.747, 3.024, 22.45], [5.935, 1.495, 19.921], [2.57, 8.279, 22.163], [1.459, 9.975, 22.533], [2.003, 2.064, 14.339], [4.109, 1.066, 23.83], [9.326, 0.371, 19.792], [0.145, 8.739, 17.51], [9.479, 8.044, 23.734], [0.227, 6.455, 24.038], [5.106, 8.412, 21.797], [2.648, 4.817, 22.223], [2.481, 1.315, 17.723], [5.635, 1.756, 24.838], [2.822, 5.17, 17.308], [9.095, 3.898, 19.278], [8.505, 2.975, 24.538], [6.783, 6.344, 22.64], [0.285, 4.669, 19.8], [7.893, 0.885, 23.108], [6.614, 4.098, 15.942], [4.177, 4.953, 23.732], [7.974, 7.425, 19.093], [9.227, 8.839, 19.809], [6.953, 6.696, 14.016], [1.348, 6.448, 20.369], [3.334, 3.03, 23.901], [1.117, 9.993, 20.364], [2.96, 8.715, 18.967], [3.174, 9.522, 15.106], [5.406, 6.782, 24.014], [2.587, 1.161, 22.309], [1.541, 6.479, 22.469], [5.558, 5.279, 19.884], [6.55, 9.982, 20.465], [5.866, 4.308, 24.518], [5.682, 3.386, 20.164], [8.099, 3.704, 17.582], [4.013, 0.584, 20.068], [0.895, 8.114, 19.302], [6.695, 2.822, 23.598], [6.102, 6.179, 12.188], [8.878, 5.242, 16.445], [0.858, 2.2, 16.685], [6.694, 2.09, 17.965], [1.58, 2.991, 20.38], [4.149, 6.34, 16.295], [5.938, 9.255, 14.244], [2.991, 3.566, 16.1], [1.507, 10.382, 13.865], [6.529, 6.183, 16.234], [1.032, 4.328, 17.925], [2.883, 4.618, 13.64], [9.182, 7.859, 13.145], [5.668, 0.538, 12.995], [8.102, 9.263, 14.512], [6.792, 3.993, 12.277], [0.188, 0.209, 15.541], [6.716, 2.466, 14.248], [3.504, 8.416, 16.793], [4.622, 2.813, 14.094], [6.463, 0.57, 15.738], [10.118, 7.834, 15.103], [5.509, 10.379, 18.18], [1.115, 5.631, 15.272]]}, "structure_after_r2SCAN": {"cell_angstrom": [10.5, 10.5, 30.0], "elements": "Si Si O O Si O Si O Si Si O O O O O O Si O O Si O O Si O O O O O Si O O O O Si O O Si Si O O Si O Si Si O O Si Si O O O O O O Si O O O O O O O Si O O Si O Si Si O O Si O O O O O O Hf O Hf O O O Hf O O O O O O O Hf O O Hf O O O Hf O Hf Hf Hf Hf O Hf O Hf Hf O Hf O O O O O Hf O O Hf Hf O O Hf Hf O O O O O O O O O Hf Hf O O O Hf O Hf Hf Ce O Ce O O O Ce O Ce Ce O O Ce O O O O Ce Ce O O O O O", "tags": "010100001110000111011110010011111110011000011100010101100011100111101110222111122111211111221222111121221221211221212112212121111211122211211112111111111111111111111111", "positions_angstrom": [[4.026, 0.804, 6.131], [8.169, 4.114, 11.358], [7.85, 9.579, 5.285], [6.402, 7.482, 9.856], [6.425, 9.243, 6.043], [7.815, 1.216, 8.499], [9.622, 6.257, 5.96], [5.628, 2.714, 8.778], [3.149, 7.896, 12.28], [2.768, 2.425, 10.749], [1.57, 6.591, 8.683], [0.784, 2.546, 5.44], [5.471, 4.987, 5.492], [0.204, 5.222, 5.26], [9.85, 6.064, 7.579], [4.167, 7.346, 8.436], [7.01, 2.22, 9.489], [2.185, 9.358, 8.97], [6.724, 6.075, 7.552], [5.619, 6.626, 8.736], [0.268, 4.65, 9.944], [3.494, 3.691, 10.083], [0.426, 4.127, 11.511], [9.876, 7.841, 5.613], [8.093, 5.905, 5.451], [4.672, 7.526, 12.737], [2.8, 4.302, 5.38], [1.184, 4.244, 7.453], [3.242, 3.108, 14.563], [6.529, 1.53, 10.856], [3.87, 1.42, 11.32], [1.952, 1.637, 9.59], [1.96, 6.686, 17.685], [4.676, 3.977, 9.054], [5.414, 5.281, 9.678], [3.598, 0.368, 7.665], [8.024, 10.09, 8.409], [2.643, 7.758, 9.158], [2.218, 7.088, 13.366], [4.524, 2.376, 5.975], [1.084, 0.961, 5.744], [5.212, 10.276, 5.659], [9.383, 9.387, 5.855], [1.74, 5.589, 13.833], [8.267, 5.744, 11.388], [1.603, 3.02, 11.669], [1.238, 4.073, 5.841], [2.177, 0.593, 8.453], [4.113, 4.438, 7.632], [5.833, 8.16, 16.05], [6.049, 7.687, 5.644], [2.898, 7.426, 10.744], [2.629, 0.649, 5.263], [8.058, 9.5, 9.899], [6.61, 0.291, 17.298], [6.734, 9.429, 7.645], [9.28, 9.691, 7.46], [1.032, 0.646, 7.331], [7.903, 3.508, 9.856], [9.532, 3.418, 11.867], [7.205, 8.372, 12.115], [10.432, 10.447, 5.162], [4.257, 4.004, 6.075], [5.431, 9.77, 10.644], [0.632, 5.31, 12.608], [6.769, 8.846, 10.647], [2.924, 9.474, 12.423], [0.467, 5.274, 8.473], [5.303, 0.673, 11.489], [8.383, 7.456, 17.201], [8.096, 10.169, 17.483], [6.55, 6.152, 5.958], [5.529, 9.599, 24.178], [7.995, 8.18, 22.835], [2.98, 9.723, 24.291], [8.141, 1.303, 20.478], [7.406, 6.317, 20.826], [10.61, 0.903, 22.168], [10.467, 6.336, 16.831], [10.502, 9.75, 24.334], [9.831, 1.176, 23.981], [10.595, 9.19, 12.878], [0.278, 8.04, 22.328], [5.891, 7.424, 19.039], [9.598, 4.513, 23.848], [9.414, 2.287, 16.694], [8.343, 1.502, 13.737], [7.13, 5.215, 18.453], [5.345, 5.084, 22.087], [0.266, 4.513, 22.125], [3.091, 6.38, 24.219], [8.019, 4.328, 22.664], [2.333, 0.978, 19.734], [0.594, 2.839, 24.128], [8.464, 6.206, 24.309], [6.751, 9.784, 22.608], [0.29, 1.039, 18.918], [10.001, 6.305, 19.014], [4.056, 4.889, 19.092], [9.387, 9.226, 16.33], [5.559, 1.124, 22.372], [4.946, 8.882, 20.001], [4.234, 8.062, 23.729], [1.924, 2.835, 22.602], [6.18, 1.311, 20.039], [2.747, 8.089, 22.315], [1.636, 9.786, 22.685], [2.116, 1.906, 14.414], [4.286, 0.876, 23.982], [9.715, 0.236, 20.306], [0.292, 8.457, 17.595], [9.656, 7.855, 23.886], [0.404, 6.266, 24.19], [5.283, 8.219, 21.958], [2.824, 4.627, 22.374], [2.629, 1.217, 17.838], [5.812, 1.566, 24.99], [3.016, 4.953, 17.476], [9.277, 3.671, 19.399], [8.682, 2.786, 24.69], [6.96, 6.154, 22.791], [0.432, 4.484, 19.945], [8.07, 0.696, 23.26], [6.768, 3.911, 16.115], [4.354, 4.763, 23.883], [8.153, 7.292, 19.238], [9.414, 8.761, 19.9], [7.075, 6.492, 14.037], [1.507, 6.278, 20.514], [3.51, 2.84, 24.052], [1.369, 9.797, 20.552], [3.104, 8.554, 19.088], [3.419, 9.286, 15.208], [5.582, 6.592, 24.166], [2.764, 0.971, 22.46], [1.717, 6.29, 22.621], [5.766, 5.097, 20.025], [6.676, 9.788, 20.589], [6.042, 4.119, 24.67], [6.042, 3.214, 20.283], [8.188, 3.46, 17.751], [4.233, 0.443, 20.168], [1.063, 7.921, 19.412], [6.871, 2.633, 23.75], [6.204, 6.044, 12.24], [9.065, 4.969, 16.641], [0.939, 2.041, 16.842], [6.746, 1.771, 18.05], [1.747, 2.773, 20.527], [4.366, 6.14, 16.506], [5.962, 9.182, 14.289], [3.096, 3.45, 16.142], [1.717, 10.228, 14.046], [6.743, 5.996, 16.349], [1.201, 4.144, 18.071], [2.898, 4.477, 13.67], [9.254, 7.782, 13.249], [5.642, 0.424, 13.018], [8.173, 9.108, 14.615], [6.873, 3.888, 12.314], [0.391, -0.008, 15.716], [6.841, 2.348, 14.34], [3.785, 8.213, 16.972], [4.694, 2.75, 14.05], [6.189, 0.463, 15.741], [10.109, 7.543, 15.19], [5.5, 9.99, 18.166], [1.201, 5.497, 15.333]]}, "run_times": ["melt and quench of 2 cells with the learned potential PET-MAD, 64 runs (168 atoms): 2,114 to 5,692 s each on 4 vCPUs (AMD EPYC, Intel Xeon).", "r²SCAN relaxation, 128 runs (168 atoms): 595 to 18,327 s each on 16 vCPUs (AMD EPYC, Intel Xeon).", "HSE06 single point, 4 runs (168 atoms): 548 to 1,435 s each on 16 vCPUs (AMD EPYC, Intel Xeon)."]}